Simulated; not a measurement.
{"formula": "CuMg(SeO3)2", "space_group": "C2/m", "property": "Bader charges", "method": {"name": "r²SCAN+U (U = 3 eV on Cu), with Bader's analysis of the density", "program": "our DFT code", "known_error": "In our tests on over 100 crystals, our DFT code's and VASP's mean charges of an element differed by 0.01 e in the median, and by about 0.3 e at most, in perchlorates, where our DFT code's match a calculation with all the electrons."}, "notes": ["A Bader charge is not an oxidation state: in a salt it's usually smaller, and in an alloy it also counts how the atoms share the space.", "Our own script averages the atoms' charges, and gives any maximum of the density on a bond between two like atoms of a non-metal or metalloid to those atoms.", "The remaining notes are on the crystal's structure and ground state.", "In our tests on ten oxides and oxychlorides of divalent Cu, the gap in r²SCAN with a U missed measured ones by 0.4 eV on average, and was from 1.0 too narrow to 0.4 too wide.", "r²SCAN+U can choose the wrong magnetic order, or give one to a crystal that really has none."], "structure": {"cell": {"a": 8.267, "b": 5.293, "c": 6.215, "beta": 93.52}, "sites": [["Cu", "2a", 0, 0, 0], ["Mg", "2c", 0, 0, 0.5], ["Se", "4i", 0.3449, 0, 0.7924], ["O", "4i", 0.2446, 0, 0.5573], ["O", "8j", 0.0215, 0.2484, 0.2314]], "relaxed_in": "r²SCAN+U (U = 3 eV on Cu)", "starting_structure": "a calculated one from the Open Quantum Materials Database"}, "values": {"mean_charges_e": {"Cu": 1.18, "Mg": 1.78, "Se": 2.04, "O": -1.17}, "mean_basin_volumes_Å3": {"Cu": 11.4, "Mg": 4.8, "Se": 15.8, "O": 14.7}}, "ground_state": {"method": "r²SCAN+U", "program": "our DFT code", "energy_above_hull_meV_per_atom": 41, "magnetic_order": "antiferromagnetic"}, "run_times": {"this_property": ["Our DFT code, r²SCAN+U single point with Bader charges (20 atoms, 144 k-points, spin-polarised): 33 s on 16 vCPUs (AMD EPYC)."]}}